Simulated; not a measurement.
{"formula": "SrFeF5", "space_group": "Immm", "property": "electric field gradients and quadrupole couplings", "method": {"name": "r²SCAN+U (U = 2.5 eV on Fe)", "program": "dft", "known_error": "In our tests on 74 crystals, none a known magnet or with a U, 83 quadrupole couplings lay typically 10% from the measured ones, but small ones can be far off, and in four salts with nearly degenerate d orbitals Fe's Mössbauer splittings were mostly 1.6 to 3 times too large."}, "notes": ["The gradients are for atoms at rest. Vzz is the tensor's principal value of largest size. A coupling is the size of eQVzz/h, for the isotope's tabulated quadrupole moment Q (Stone, IAEA, INDC(NDS)-0833, 2021). A site's number counts its element's sites in the structure's order.", "The gradients are those of the magnetic state, whose order, uneven filling of the orbitals or slight distortion can give a site a gradient or an asymmetry that the structure's symmetry forbids. Where it makes a site's atoms differ, the largest is given. An NQR line leaves out the hyperfine field of that order, which would split it.", "The remaining notes are on the crystal's structure and ground state.", "In our tests on five chlorides and bromides, the gap in r²SCAN with a U was up to 1.5 eV too narrow. We have tested no fluoride, whose gap may be several eV too narrow.", "r²SCAN+U can choose the wrong magnetic order, or give one to a crystal that really has none."], "values": {"sites": {"Sr": {"Vzz_1e21_V_per_m2": 7.9, "asymmetry": 0.11, "Vzz_axis": "along b", "isotope": "87Sr", "quadrupole_coupling_size_MHz": 58.3, "highest_NQR_line_MHz": 9.7}, "Fe": {"Vzz_1e21_V_per_m2": -6.08, "asymmetry": 0.69}, "F1": {"Vzz_1e21_V_per_m2": 11.4, "asymmetry": 0.32}, "F2": {"Vzz_1e21_V_per_m2": 6.09, "asymmetry": 0.56}, "F3": {"Vzz_1e21_V_per_m2": 7.31, "asymmetry": 0.01}}}, "structure": {"cell": {"a": 3.977, "b": 6.771, "c": 8.512}, "sites": [["Sr", "2a", 0, 0, 0], ["Fe", "2c", 0.5, 0.5, 0], ["F", "2d", 0.5, 0, 0.5], ["F", "4h", 0, 0.2882, 0.5], ["F", "4i", 0, 0, 0.2782]], "relaxed_in": "r²SCAN+U (U = 2.5 eV on Fe)", "starting_structure": "a calculated one from the Open Quantum Materials Database"}, "ground_state": {"method": "r²SCAN+U", "program": "dft", "energy_above_hull_meV_per_atom": 45, "magnetic_order": "antiferromagnetic"}, "notes_on_the_results": {"notes": ["The remaining notes are on the crystal's structure and ground state.", "The crystal's relaxation began in space group P-1 with 7 atoms in the primitive cell, and ended within 0.03 Å of the higher symmetry of space group Immm.", "The crystal lies 45 meV per atom above another structure of this formula, a measured one (COD 1525539) in space group P2_1/c."]}, "run_times": {"this_property": ["r²SCAN+U single point with electric field gradients (14 atoms, 225 k-points, spin-polarised): 39 s on 16 vCPUs (Intel Xeon)."]}}